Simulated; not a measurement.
{"formula": "Na4InNp3S8", "space_group": "R-3m", "property": "relaxed structure and formation energy", "method": {"name": "r²SCAN", "program": "dft", "known_error": "On compounds of Pa to Cm in our tests, with or without rVV10, it missed over 50 measured formation enthalpies by 0.07 to 0.08 eV per atom and 147 volumes by 2.2% on average."}, "notes": ["A learned potential took the relaxation's first steps, and DFT finished it. No distortion of lower symmetry was looked for, except any that an order of spins or orbitals brings, so the crystal may be unstable against one.", "The values with spin–orbit coupling rest on a further run, with no atom moved and the spins started along c. All the others leave it out. With Pa to Cm we haven't tested the coupling's effect on the formation energy against measurement, and it can differ much between functionals and between programs.", "The hull is built from a list of measured and predicted phases of these elements, in the same method. Most of those were relaxed by a learned potential and then loosely by DFT, which in a few left the potential's cell as it was.", "In our tests the cohesive energies of Th to Cm missed by up to 1 eV per atom.", "The states at the Fermi level are averaged over about 0.1 eV.", "A label such as Na1 counts that element's sites, in the structure's order.", "The formation energy is relative to bcc Na, tetragonal In, α-Np and orthorhombic S₈.", "Our list of phases has no other structure of this formula, so none was compared.", "A partly filled 5f shell has several states in r²SCAN, and a calculation can end in one that is up to 0.1 eV per atom above the lowest, with another gap and another ranking of the magnetic orders.", "The moments on neptunium are the spins alone, without the orbital moment, which opposes the spin and is usually as large or larger. The real moments on neptunium, and their order, may be quite different, or they may vanish.", "Neptunium has no stable isotope, so this crystal is radioactive.", "r²SCAN can give a metal moments that are too large, or that the real one lacks, and can choose the wrong order."], "caution": "Some of these results are doubtful; see the notes after them.", "values": {"formation_energy_eV_per_atom": -1.695, "energy_above_hull_meV_per_atom": 27, "cohesive_energy_eV_per_atom": 4.41, "band_gap_eV": 0.0, "states_at_fermi_level_per_eV_per_atom": 0.17, "unenhanced_sommerfeld_coefficient_mJ_per_K2_per_mol_of_atoms": 0.41, "density_g_per_cm3": 5.2, "volume_Å3_per_atom": 23.44, "magnetic_order": "ferromagnetic", "kind_of_order_is_decided_in_this_method": false, "net_moment_μB_per_formula_unit": 11.92, "formation_energy_with_spin_orbit_eV_per_atom": -1.658, "band_gap_with_spin_orbit_eV": 0.0, "states_at_fermi_level_with_spin_orbit_per_eV_per_atom": 0.23, "dimensions_of_bonding": 3, "is_polar": false, "nearest_neighbours_Å": {"In–S": 2.71, "Np–S": 2.79, "Na–S": 2.91}, "neighbours": {"Na1": "6 S at 3.01 Å [NaS₆ octahedron]", "Na2": "6 S (4 at 2.91 and 2 at 2.93 Å) [NaS₆ octahedron, angles 84 to 96°]", "In": "6 S at 2.71 Å [InS₆ octahedron]", "Np": "6 S (2 at 2.79 and 4 at 2.82 Å) [NpS₆ octahedron, angles 84 to 96°]", "S1": "3 Np at 2.79 Å and 3 Na at 2.93 Å", "S2": "1 In at 2.71 Å, 2 Np at 2.82 Å and 3 Na (2 at 2.91 and 1 at 3.01 Å)"}, "lowest_mixture_of_other_formulas": [{"formula": "NaNpS2", "space_group": "R-3m", "share_of_atoms": 0.75, "formation_energy_eV_per_atom": -1.927, "structure_is_from": "OQMD"}, {"formula": "NaInS2", "space_group": "R-3m", "share_of_atoms": 0.25, "formation_energy_eV_per_atom": -1.107, "structure_is_from": "the Materials Project"}], "energy_above_that_mixture_meV_per_atom": 27}, "structure": {"cell": {"a": 8.102, "c": 19.792}, "sites": [["Na", "3a", 0, 0, 0], ["Na", "9e", 0.5, 0, 0], ["In", "3b", 0, 0, 0.5], ["Np", "9d", 0.5, 0, 0.5], ["S", "6c", 0, 0, 0.2439], ["S", "18h", 0.1726, 0.8274, 0.0904]], "relaxed_in": "r²SCAN", "before_relaxation": {"source": "a calculated one from the Alexandria database", "space_group": "R-3m", "cell": {"a": 8.084, "c": 19.782}, "sites": [["Na", "3a", 0, 0, 0], ["Na", "9e", 0.5, 0, 0], ["In", "3b", 0, 0, 0.5], ["Np", "9d", 0.5, 0, 0.5], ["S", "6c", 0, 0, 0.2416], ["S", "18h", 0.165, 0.835, 0.0918]]}}, "notes_on_the_results": {"notes": ["Through its 6 S, Na1 shares edges with 6 Na and 6 Np, and corners with 6 In. Through its 6 S, Na2 shares edges with 6 Na, 2 In and 4 Np, and corners with 6 Np. Through its 6 S, In shares edges with 6 Na and 6 Np, and corners with 6 Na. Through its 6 S, Np shares edges with 6 Na, 2 In and 4 Np, and corners with 6 Na.", "The magnetic order is undecided, since the lowest states are too close to rank with confidence.", "It has no gap, as the valence and conduction bands overlap, by at least 0.36 eV. r²SCAN puts the filled 5f levels of neptunium too high and the empty ones too low, which can close a gap, and then makes its magnetic order unreliable.", "With spin–orbit coupling it has no gap, as the valence and conduction bands, of both spins together, overlap by at least 0.16 eV. Without it there is none, as they overlap by at least 0.09 eV. The two overlaps come from different k-points, so a change in them needn't all be the coupling's."]}, "run_times": {"relaxation_and_ground_state": ["The learned potential PET-OMat, first guess at the structure, which DFT may not use (16 atoms): 15 s on 4 vCPUs (Intel Xeon).", "r²SCAN single point (16 atoms, 3×3×3 k-mesh, spin-polarised): 81 s on 4 vCPUs (Intel Xeon).", "r²SCAN single point, 10 runs (spin-polarised): from 25 s (16 atoms, 128 k-points, light settings) to 16 min (32 atoms, 338 k-points) on 16 vCPUs (Intel Xeon), summing to 37 min.", "r²SCAN single point (32 atoms, 338 k-points, spin-polarised): 43 min on 32 vCPUs (Intel Xeon).", "r²SCAN relaxation, with its SCF unconverged, 2 runs (spin-polarised): 2.4 min (16 atoms, 5×5×5 k-mesh, 1 step) and 4.1 min (32 atoms, 64 k-points) on 16 vCPUs (Intel Xeon).", "r²SCAN relaxation (16 atoms, 5×5×5 k-mesh, spin-polarised, 6 steps): 9.5 min on 16 vCPUs (AMD EPYC).", "r²SCAN relaxation (32 atoms, 64 k-points, spin-polarised, 6 steps): 24 min on 32 vCPUs (Intel Xeon).", "r²SCAN single point, with its SCF unconverged (32 atoms, 338 k-points, spin-polarised): 22 min on 16 vCPUs (Intel Xeon).", "r²SCAN single point with band energies, 2 runs (16 atoms, 676 k-points, spin-polarised): 3.4 min (bands at 65 k-points) and 3.5 min (bands at 4 k-points) on 16 vCPUs (Intel Xeon).", "r²SCAN single point with density of states (16 atoms, 4×4×4 k-mesh, 8×8×8 k-mesh for the density of states, spin-polarised): 43 s on 16 vCPUs (Intel Xeon).", "r²SCAN+SOC single point with density of states (16 atoms, 4×4×4 k-mesh, 8×8×8 k-mesh for the density of states): 4.7 min on 16 vCPUs (Intel Xeon).", "r²SCAN+SOC single point with band energies (16 atoms, 4×4×4 k-mesh, bands at 13 k-points): 2.0 min on 16 vCPUs (AMD EPYC).", "Together these used 59 vCPU-hours."]}}